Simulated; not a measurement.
{"formula": "Ag3Ge5P6", "space_group": "I-43m", "property": "refractive index and optical absorption", "method": {"name": "r²SCAN by independent particles, moved to HSE06's gap, without excitons, local fields, phonons or spin–orbit coupling", "program": "dft", "known_error": "In our tests on 54 crystals with direct gaps over 1.2 eV, it missed the refractive index measured below the gap by 3% on average, while Abbe numbers were about a quarter too high, and absorption near the edge was often only half the measured."}, "notes": ["The onsets share the error of HSE06's gap. In our tests on 80 compounds of Cu or Ag, HSE06 missed the measured gap by 0.35 eV on average, and was usually too narrow.", "Coordinates of k are in the reciprocal axes of the conventional cell."], "caution": "Some of these results are doubtful; see the notes after them.", "structure": {"cell": {"a": 10.358}, "sites": [["Ag", "12e", 0.1951, 0, 0], ["Ge", "8c", 0.2123, 0.2123, 0.2123], ["Ge", "12d", 0.25, 0.5, 0], ["P", "24g", 0.1284, 0.1284, 0.6391]], "relaxed_in": "r²SCAN", "starting_structure": "a measured one from the Crystallography Open Database"}, "values": {"refractive_index_at_long_wavelengths": 3.86, "electronic_permittivity": 14.9, "refractive_index_at_589_nm": 4.6, "abbe_number": null, "onset_of_direct_absorption_at_1_per_μm_eV": 0.98, "onset_above_band_gap_eV": 0.05, "onset_of_direct_absorption_at_10_per_μm_eV": 1.49, "direct_absorption_at_589_nm_per_μm": 19, "efficiency_of_an_ideal_solar_cell_0.5_μm_thick_by_direct_absorption_percent": 28.8}, "ground_state": {"method": "r²SCAN", "program": "dft", "energy_above_hull_meV_per_atom": 0, "magnetic_order": "none"}, "notes_on_the_results": {"notes": ["Every transition is moved up by 0.24 eV, which makes the least direct gap 0.97 eV, as in HSE06. The band gap in HSE06 is 0.93 eV, and without phonons nothing is absorbed between the two.", "The transition across r²SCAN's least direct gap, at a point near k = (0.67, 0, 0), is weak: its Kane energy 2|p|²/m is 0.87 eV, as a mean over polarisations. The first transition at that point whose mean Kane energy is 1 eV or more lies 1.51 eV higher.", "Up to 8 eV, the mean ε₂, smoothed, has peaks of 22 at 3.4 eV and 20 at 4.5 eV.", "Light of 589 nm lies above the direct gap, so the index there is the real part of a complex one, which we haven't tested and which can change fast with the wavelength. The index rises by 0.0530 from 656 to 486 nm, for an Abbe number of 67.9, which doesn't count, since the crystal absorbs at or near those wavelengths.", "Sunlight (AM1.5G) offers 51.8 mA/cm² above the band gap of 0.93 eV, of which a film 500 nm thick on a mirror, with no reflection at its front, absorbs 48.9. With only the radiative loss of a perfect absorber with that gap, a film's efficiency would be 28.8%.", "The remaining notes are on the crystal's structure and ground state.", "At its size, the gap in r²SCAN is typically 20 to 40% too narrow, by our tests, and can be under half the real one."]}, "run_times": {"this_property": ["HSE06 single point with band energies (28 atoms, 3×3×3 k-mesh, bands at 3 k-points): 55 s on 32 vCPUs (AMD EPYC).", "r²SCAN single point with independent-particle optics, 2 runs (28 atoms, 4×4×4 k-mesh): 65 s (1 k-point for the optics, 39 empty bands) and 13 min (107 empty bands) on 4 vCPUs.", "Together these used 84 vCPU-minutes."]}}